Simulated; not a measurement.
{"material": "amorphous SiO₂/largely crystalline HfO₂ with an oxide layer of 75% Dy and 25% Ce", "family": "dipole layers between amorphous silica and largely crystalline hafnia", "design": {"dopant": "Ce", "codopant": "Dy", "share": 75}, "added_cations_1e14_per_cm2": {"Ce": 1.81, "Dy": 5.44}, "method": "Learned potentials made this structure. NEP89 quenched the two films, and PET-MAD relaxed them, and then, with every mass set to 25 u, melted the middle of the stack at 5000 K, held it at 3200 K for 4.5 ps, cooled it to 1400 K in 9 ps and then to 100 K, and relaxed it. r²SCAN in our DFT code at 500 eV (PAW, Γ point, dipole correction) then relaxed it for up to 12 steps, towards 0.12 eV/Å. Atoms tagged 0 stayed where the potentials put them, and those tagged 2 moved as one body. The undoped stacks' and crystalline oxides' values were calculated beforehand in our DFT code, with the same PAW files. A threshold shift is the vacuum step of a blank, which is the same stack with a layer of HfO₂, less this stack's. The learned potential is poor for open 4f shells, so it melted Y in place of Dy, and only the DFT relaxation tells the two apart. There Dy is trivalent, with its 4f electrons held in the core, so their levels are left out of the gap.", "check_against_measurements": "This method missed its check: for six elements, differences between mean shifts were 0.32 V off, where 0.25 was allowed and predicting no change gives 0.44. That supports a large change's direction, and not its size. The other quantities are unchecked. No measured shift was compared for Ce. Measured with Dy alone, in other stacks: about −0.25 V from a 1 nm cap, of which an unknown share reached the interface (Van Elshocht et al., Journal of Vacuum Science and Technology B 27, 209, 2009).", "limits": "There is no silicon channel, gate metal or fixed charge, and the layer was put at the interface by hand. The potentials have no explicit long-range electrostatics. PET-MAD's energies favour large dipoles more than r²SCAN's do, so it probably exaggerates differences between layers. The slab's free faces can set its gap. The melt's height is fixed by an assumed volume for each oxide, which the added thickness mostly repeats.", "note": "This is one small glass. Its step scatters from glass to glass by 0.6 to 1.2 V, depending on the layer, so only the mean of many is a prediction. A state's shares are as our DFT code divides it among the atoms, and another division would give other shares.", "caution": "Some of these results are doubtful; see the notes after them.", "zero_of_the_shifts": "The blank only adds HfO₂ to HfO₂, which should shift nothing, yet its vacuum step lies 0.26 ± 0.05 V from that of the stack with no layer, for an unknown cause. So the zero of these shifts is unsure by about that much, and those from the blank were mostly more negative than the measured ones.", "threshold_shift_of_all_cells_V": {"mean": -0.515, "standard_error": 0.065, "cells": 123, "mean_from_the_stack_with_no_layer": -0.246}, "r2SCAN": {"vacuum_step_hafnia_less_silica_eV": 0.07, "slab_gap_eV": 1.629, "highest_filled_state_shares": {"O": 0.96, "Si": 0.0, "Hf": 0.04, "Dy": 0.0, "Ce": 0.0}, "lowest_empty_state_shares": {"O": 0.05, "Si": 0.0, "Hf": 0.01, "Dy": 0.0, "Ce": 0.94}, "threshold_shift_V": -1.046, "largest_force_left_eV_per_angstrom": 0.088, "dopants": {"Ce": {"effective_coordination_number": 6.03, "oxygen_bond_angstrom": 2.28, "share_of_its_oxygens_on_Si": 0.0, "share_of_its_oxygens_on_Hf": 0.93}, "Dy": {"effective_coordination_number": 5.35, "oxygen_bond_angstrom": 2.278, "share_of_its_oxygens_on_Si": 0.35, "share_of_its_oxygens_on_Hf": 0.7}}, "Si_O_Si_bridges": 43, "oxygens_on_one_Si": 9, "O_O_bonds": 0}, "structure_from_the_learned_potentials": {"cell_angstrom": [10.5, 10.5, 30.0], "elements": "O O O O O O Si O Si Si Si O O O O O Si Si Si O O O O O O Si Si Si O O O Si O O O O Si O O O O Si O O O O Si Si O O Si Si O O Si O O O O O Si Si Si Si O O O Si O O O Si O O Hf O O Hf O Hf O O O Hf O Hf O O O O Hf O Hf Hf Hf Hf O O O O O O Hf O O O Hf O Hf O O O O Hf O O Hf Hf O O O Hf O O Hf O Hf O O O Hf Hf O O O Hf Hf O O O O Hf O O O O O Dy O O O Ce O O O Dy Dy O O Dy O O Dy Dy Ce", "tags": "101110011011010001010010011000100001011110010000100011110011111001010101211122122221221112212111211211222111121122221212211221122111221221112221111111111111111111111", "positions_angstrom": [[7.838, 2.311, 10.452], [5.072, 6.774, 6.748], [5.407, 6.428, 10.383], [7.445, 2.967, 13.115], [1.251, 8.281, 12.204], [7.881, 7.636, 6.411], [1.552, 8.604, 6.753], [6.874, 8.495, 11.272], [3.994, 5.712, 10.064], [4.148, 9.952, 6.586], [7.842, 9.803, 11.352], [2.84, 6.724, 10.616], [2.979, 3.093, 6.655], [2.938, 2.42, 12.345], [3.766, 5.393, 8.478], [9.77, 1.144, 8.843], [4.413, 2.364, 6.887], [8.486, 5.855, 14.078], [8.202, 1.289, 9.246], [3.873, 4.288, 10.764], [1.189, 4.68, 8.237], [5.832, 3.13, 6.579], [1.289, 0.375, 12.232], [2.469, 7.542, 7.618], [9.342, 5.638, 5.69], [1.652, 6.793, 11.724], [2.854, 0.82, 12.048], [9.357, 4.074, 6.136], [6.7, 7.83, 8.602], [0.802, 9.751, 7.617], [0.315, 6.541, 10.606], [0.252, 5.694, 9.098], [4.373, 0.968, 6.038], [9.897, 6.681, 8.098], [2.63, 5.498, 6.155], [8.031, 6.428, 10.403], [3.447, 0.871, 9.04], [7.19, 0.467, 12.256], [0.632, 9.691, 10.063], [5.452, 2.365, 11.554], [9.134, 5.419, 12.6], [7.42, 2.819, 6.859], [1.883, 1.278, 8.857], [4.547, 4.214, 13.334], [0.444, 3.66, 6.048], [4.423, 2.023, 8.475], [1.805, 4.212, 6.78], [0.62, 0.262, 8.856], [9.202, 7.172, 14.605], [3.784, 10.035, 8.178], [9.432, 7.019, 6.557], [6.34, 7.835, 7.025], [3.805, 0.004, 13.045], [9.788, 4.605, 9.931], [6.715, 7.334, 10.143], [1.767, 5.718, 12.859], [8.34, 2.939, 5.45], [7.462, 1.465, 7.792], [1.468, 5.787, 16.175], [3.53, 0.509, 10.603], [4.259, 3.346, 12.015], [9.244, 5.641, 11.048], [4.384, 0.062, 14.54], [3.541, 6.37, 7.203], [8.438, 3.956, 7.534], [7.856, 10.305, 9.81], [2.795, 9.296, 5.881], [7.022, 2.07, 11.892], [5.598, 9.187, 6.461], [9.355, 9.503, 11.931], [0.24, 7.899, 6.014], [0.463, 9.592, 11.656], [7.847, 3.06, 22.531], [0.988, 8.468, 16.8], [6.608, 7.34, 18.24], [10.226, 5.04, 17.975], [7.846, 10.061, 22.532], [4.008, 1.306, 23.029], [5.21, 0.657, 17.613], [1.343, 6.555, 24.124], [7.89, 1.308, 24.489], [10.375, 6.557, 22.73], [10.374, 3.057, 22.732], [3.168, 2.976, 20.344], [2.638, 4.806, 24.5], [1.343, 3.055, 24.124], [3.674, 8.746, 20.732], [3.247, 5.574, 17.946], [1.404, 1.735, 20.639], [7.89, 4.807, 24.487], [6.598, 3.054, 24.118], [6.358, 8.835, 19.515], [9.26, 4.806, 23.016], [10.317, 2.944, 20.044], [5.202, 4.385, 17.909], [1.929, 10.325, 20.447], [0.197, 1.305, 24.544], [5.253, 1.428, 14.978], [8.527, 10.044, 18.002], [5.451, 1.304, 24.55], [3.378, 2.966, 18.277], [3.782, 6.937, 15.225], [1.344, 10.054, 24.124], [0.196, 4.807, 24.546], [2.597, 6.559, 22.542], [0.192, 10.053, 19.52], [2.724, 7.401, 16.888], [4.21, 8.123, 18.049], [5.78, 7.355, 15.178], [10.373, 10.055, 22.733], [3.918, 1.104, 20.848], [8.363, 3.117, 19.159], [5.121, 10.055, 22.737], [6.597, 6.554, 24.118], [2.638, 1.309, 24.501], [5.45, 8.304, 24.549], [1.604, 4.196, 17.65], [9.26, 1.306, 23.017], [2.812, 0.023, 18.723], [2.595, 3.06, 22.541], [7.848, 6.559, 22.531], [10.002, 6.443, 19.87], [5.982, 5.988, 16.674], [2.638, 8.308, 24.498], [4.01, 8.305, 23.027], [8.609, 7.024, 18.468], [4.806, 10.206, 19.362], [5.45, 4.805, 24.549], [7.89, 8.307, 24.486], [5.441, 3.301, 19.677], [3.761, 1.878, 16.549], [7.074, 2.6, 20.512], [0.196, 8.304, 24.546], [5.121, 3.055, 22.737], [9.346, 8.067, 20.894], [6.597, 10.054, 24.119], [9.261, 8.305, 23.016], [6.516, 0.78, 20.135], [9.081, 1.467, 20.932], [0.261, 2.388, 18.105], [5.122, 6.554, 22.735], [4.008, 4.805, 23.028], [2.595, 10.061, 22.542], [3.81, 4.777, 20.98], [8.615, 4.679, 15.202], [4.389, 3.803, 15.996], [1.351, 7.029, 19.419], [6.304, 3.779, 14.768], [3.133, 0.202, 15.585], [6.952, 8.363, 16.477], [1.531, 4.116, 19.75], [3.463, 6.685, 20.017], [5.418, 9.34, 14.727], [5.623, 5.932, 19.238], [1.992, 3.022, 16.003], [2.745, 4.778, 14.609], [8.877, 3.263, 16.994], [6.69, 3.325, 16.961], [8.922, 1.241, 16.171], [7.037, 0.138, 16.386], [9.579, 4.757, 20.868], [6.841, 6.103, 13.956], [9.995, 6.848, 16.553], [0.103, 0.14, 17.419], [8.405, 9.88, 20.071]]}, "structure_after_r2SCAN": {"cell_angstrom": [10.5, 10.5, 30.0], "elements": "O O O O O O Si O Si Si Si O O O O O Si Si Si O O O O O O Si Si Si O O O Si O O O O Si O O O O Si O O O O Si Si O O Si Si O O Si O O O O O Si Si Si Si O O O Si O O O Si O O Hf O O Hf O Hf O O O Hf O Hf O O O O Hf O Hf Hf Hf Hf O O O O O O Hf O O O Hf O Hf O O O O Hf O O Hf Hf O O O Hf O O Hf O Hf O O O Hf Hf O O O Hf Hf O O O O Hf O O O O O Dy O O O Ce O O O Dy Dy O O Dy O O Dy Dy Ce", "tags": "101110011011010001010010011000100001011110010000100011110011111001010101211122122221221112212111211211222111121122221212211221122111221221112221111111111111111111111", "positions_angstrom": [[7.846, 2.334, 10.413], [5.072, 6.774, 6.748], [5.398, 6.465, 10.384], [7.533, 3.021, 13.044], [1.248, 8.291, 12.199], [7.881, 7.636, 6.411], [1.552, 8.604, 6.753], [6.921, 8.501, 11.272], [3.991, 5.738, 10.065], [4.148, 9.952, 6.586], [7.865, 9.828, 11.353], [2.829, 6.764, 10.568], [2.979, 3.093, 6.655], [3.011, 2.438, 12.355], [3.766, 5.393, 8.478], [9.77, 1.144, 8.843], [4.413, 2.364, 6.887], [8.634, 5.955, 14.066], [8.202, 1.289, 9.246], [3.865, 4.317, 10.766], [1.189, 4.68, 8.237], [5.832, 3.13, 6.579], [1.363, 0.38, 12.251], [2.469, 7.542, 7.618], [9.342, 5.638, 5.69], [1.673, 6.814, 11.715], [2.926, 0.839, 12.066], [9.357, 4.074, 6.136], [6.7, 7.83, 8.602], [0.802, 9.751, 7.617], [0.33, 6.539, 10.593], [0.252, 5.694, 9.098], [4.373, 0.968, 6.038], [9.897, 6.681, 8.098], [2.63, 5.498, 6.155], [8.02, 6.4, 10.398], [3.447, 0.871, 9.04], [7.196, 0.506, 12.221], [0.643, 9.714, 10.076], [5.491, 2.414, 11.509], [9.228, 5.467, 12.586], [7.42, 2.819, 6.859], [1.883, 1.278, 8.857], [4.67, 4.274, 13.292], [0.444, 3.66, 6.048], [4.423, 2.023, 8.475], [1.805, 4.212, 6.78], [0.62, 0.262, 8.856], [9.417, 7.24, 14.561], [3.784, 10.035, 8.178], [9.432, 7.019, 6.557], [6.34, 7.835, 7.025], [3.916, 0.027, 13.026], [9.783, 4.611, 9.914], [6.726, 7.339, 10.151], [1.863, 5.754, 12.846], [8.34, 2.939, 5.45], [7.462, 1.465, 7.792], [1.649, 5.908, 16.177], [3.552, 0.519, 10.598], [4.309, 3.387, 12.011], [9.26, 5.649, 11.036], [4.549, 0.146, 14.504], [3.541, 6.37, 7.203], [8.438, 3.956, 7.534], [7.866, 10.304, 9.801], [2.795, 9.296, 5.881], [7.049, 2.11, 11.863], [5.598, 9.187, 6.461], [9.382, 9.571, 11.945], [0.24, 7.899, 6.014], [0.495, 9.628, 11.674], [8.151, 3.093, 22.449], [1.184, 8.594, 16.73], [6.844, 7.412, 18.179], [10.424, 5.116, 17.931], [8.15, 10.094, 22.45], [4.312, 1.339, 22.946], [5.448, 0.75, 17.539], [1.646, 6.588, 24.041], [8.194, 1.341, 24.406], [10.678, 6.59, 22.647], [10.678, 3.09, 22.649], [3.414, 3.016, 20.284], [2.941, 4.839, 24.417], [1.647, 3.088, 24.042], [3.95, 8.773, 20.64], [3.481, 5.645, 17.896], [1.669, 1.781, 20.554], [8.194, 4.841, 24.404], [6.901, 3.088, 24.036], [6.622, 8.907, 19.438], [9.564, 4.84, 22.934], [10.563, 2.988, 19.978], [5.427, 4.46, 17.86], [2.176, 10.369, 20.371], [0.5, 1.339, 24.462], [5.397, 1.534, 14.878], [8.777, 10.099, 17.892], [5.754, 1.338, 24.467], [3.614, 3.043, 18.218], [3.952, 7.014, 15.213], [1.647, 10.088, 24.042], [0.5, 4.84, 24.463], [2.9, 6.592, 22.46], [0.437, 10.139, 19.425], [2.911, 7.505, 16.896], [4.485, 8.195, 17.937], [5.947, 7.449, 15.17], [10.677, 10.088, 22.65], [4.189, 1.144, 20.759], [8.607, 3.162, 19.094], [5.425, 10.089, 22.654], [6.901, 6.588, 24.035], [2.941, 1.342, 24.418], [5.754, 8.338, 24.467], [1.812, 4.287, 17.62], [9.564, 1.339, 22.934], [3.068, 0.059, 18.663], [2.899, 3.093, 22.459], [8.152, 6.593, 22.449], [10.262, 6.486, 19.791], [6.208, 6.053, 16.61], [2.942, 8.341, 24.416], [4.313, 8.338, 22.944], [8.84, 7.112, 18.429], [5.075, 10.277, 19.29], [5.754, 4.839, 24.467], [8.193, 8.34, 24.404], [5.712, 3.351, 19.6], [3.97, 1.982, 16.488], [7.327, 2.647, 20.454], [0.5, 8.338, 24.464], [5.425, 3.089, 22.654], [9.653, 8.115, 20.816], [6.901, 10.088, 24.036], [9.565, 8.339, 22.934], [6.79, 0.832, 20.054], [9.355, 1.505, 20.85], [0.509, 2.478, 18.031], [5.425, 6.588, 22.652], [4.312, 4.838, 22.946], [2.899, 10.095, 22.46], [4.087, 4.812, 20.895], [8.74, 4.758, 15.155], [4.6, 3.915, 15.948], [1.6, 7.109, 19.269], [6.476, 3.886, 14.732], [3.315, 0.298, 15.563], [7.17, 8.442, 16.418], [1.776, 4.189, 19.706], [3.71, 6.714, 19.978], [5.594, 9.438, 14.704], [5.858, 6.006, 19.179], [2.213, 3.152, 15.941], [2.938, 4.911, 14.625], [9.084, 3.35, 16.938], [6.894, 3.373, 16.894], [9.136, 1.351, 16.102], [7.268, 0.218, 16.344], [9.836, 4.803, 20.791], [7.0, 6.227, 13.913], [10.2, 6.982, 16.534], [0.313, 0.24, 17.315], [8.69, 9.925, 19.995]]}, "notes_on_the_results": {"known_limit": "Where our DFT code holds a lanthanide's 4f shell in the core, it uses pslibrary's PAW files with an added f projector. That projector was set by agreement with VASP, so a repeat in VASP isn't wholly independent. "}, "run_times": ["melt and quench of 2 cells with the learned potential PET-MAD, 64 runs (165 atoms): 2,135 to 6,013 s each on 4 vCPUs (AMD EPYC, Intel Xeon).", "r²SCAN relaxation in our DFT code, 128 runs (165 atoms): 300 to 4,334 s each on 16 vCPUs (AMD EPYC, Intel Xeon).", "HSE06 single point in our DFT code, 4 runs (165 atoms): 596 to 1,143 s each on 16 vCPUs (AMD EPYC, Intel Xeon)."]}